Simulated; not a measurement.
{"formula": "EuZnSbF", "space_group": "P4/nmm", "property": "lattice thermal conductivity", "of": {"temperature_K": 600}, "method": {"name": "the phonons' Boltzmann equation with three-phonon, four-phonon and isotope scattering but none by electrons or spins, and wave-like tunnelling between branches, on forces from r²SCAN", "program": "The DFT code, phono3py 4.13 and FourPhonon 1.3, with our own scripts for the force constants", "known_error": "In our tests near 300 K, some in PBEsol, crystals that were too anharmonic for this method or had imaginary modes came out at 0.3 to 4 times the measured value."}, "notes": ["The crystal is taken as perfectly ordered, and any mixing of its elements on one kind of site, as in a solid solution, would usually lower the conductivity, and greatly if their masses differ widely.", "The supercells' electrons are smeared by 0.2 eV, which weakens any anomaly that comes from the Fermi surface.", "Wavevectors q are in the reciprocal axes of the conventional cell.", "The values leave out spin–orbit coupling.", "The remaining notes are on the crystal's structure and ground state.", "r²SCAN can make the volume of a compound of divalent Eu 5% too small.", "r²SCAN puts europium's filled 4f states too high, so the real gap may be much wider than r²SCAN's.", "r²SCAN can choose the wrong magnetic order, or give one to a crystal that really has none."], "caution": "Some of these results are doubtful; see the notes after them.", "values": {"conductivity_W_per_m_K": null}, "structure": {"origin_choice": 2, "cell": {"a": 4.271, "c": 9.325}, "sites": [["Eu", "2c", 0.25, 0.25, 0.3564], ["Zn", "2a", 0.75, 0.25, 0], ["Sb", "2c", 0.25, 0.25, 0.8188], ["F", "2b", 0.75, 0.25, 0.5]], "relaxed_in": "r²SCAN", "starting_structure": "a calculated one from the Open Quantum Materials Database"}, "ground_state": {"method": "r²SCAN", "program": "dft", "energy_above_hull_meV_per_atom": 0, "magnetic_order": "antiferromagnetic", "kind_of_order_is_decided_in_this_method": false}, "notes_on_the_results": {"notes": ["The conductivity isn't settled, since in displacements as large as thermal motion's at 600 K the cubic forces are 34.0% of the harmonic ones, and we trust force constants of the lattice at rest only up to 30%. Its phonons' widths are on average 6.8% of their frequencies. The fitted force constants give no imaginary phonon.", "The solution itself came to 1.19 W/(m K), as a mean over directions. That and the figures below may be far off, and count as no values. In our tests, crystals that were too anharmonic mostly came out at 0.4 to 0.9 times their measured conductivities, but CuI at 4 times. The force constants were fitted to the forces in 48 randomly displaced supercells, without the long-range forces of Born charges, which need a gap.", "By direction, the solution came to 1.28 W/(m K) in the plane of a and b, and 1.00 along c.", "The forces are those of the antiferromagnetic state that was calculated, at 0 K. Its spins then have less symmetry than the crystal, so the fit averages the force constants over their domains, and misses the harmonic forces by 1.2%. Heat that the spins carry is left out, and so is their scattering of phonons. That scattering would lower the lattice's part, above all where the spins are disordered. In r²SCAN the crystal has no gap, or one of under 0.1 eV. Heat that electrons carry, which is most of a good metal's, is left out, and so is their scattering of phonons. In our test, InAs, InSb and black phosphorus, whose calculated gaps are under 0.1 eV, came within 13% of their measured conductivities. Cu, TiC and θ-TaN came within 15% of the lattice's part in published calculations that have that scattering, but W was 4 times as high. Al was about 2 to 3.5 times as high as published even without it. TiN, HfN, TaC and NbC, which were checked for their high values, were 4 to 9 times as high as published lattice parts.", "The heat capacity is 1.93 MJ/(m³ K). In displacements as large as classical thermal motion's, the cubic forces are 34% of the harmonic ones. The strongest bonds set that figure, which says little of a loosely held atom. Over all the modes, most of which carry little heat, the phonons' widths are on average 6.8% of their frequencies. Four-phonon collisions make 20% of the scattering of those that carry the heat.", "Half of the heat is carried by phonons below 43 cm⁻¹, and nine tenths below 86, in a spectrum that reaches 269. Half is carried by free paths of over 5.8 nm, in modes that hold 2.0% of the heat capacity. Half is carried by phonons that are faster than 1.6 km/s, and half by those that live longer than 3.4 ps. These medians follow whichever modes still carry the heat, so more scattering can raise them.", "By frequency, in steps of 20 cm⁻¹ from zero, the shares of the heat are 16, 31, 27, 15, 4, 1, 0 and 1%, with 4% above 160. By branch, counted from the lowest at each wavevector, the first 6 carry 19, 19, 28, 6, 8 and 5%, and the other 18 together 14%.", "These are the 8 modes with the largest shares of the heat on this mesh of 1,183 wavevectors, each with its number of equivalent wavevectors, its frequency, speed and lifetime, and their joint share: branch 3 at q = (1/13, 0, 0), ×4, 23 cm⁻¹, 3.8 km/s, 23 ps, 5.2%; branch 3 at q = (0, 0, 1/7), ×2, 16 cm⁻¹, 3.0 km/s, 82 ps, 4.6%; branch 3 at q = (1/13, 0, 1/7), ×8, 28 cm⁻¹, 3.6 km/s, 9.6 ps, 3.0%; branch 1 at q = (1/13, 0, 1/7), ×8, 14 cm⁻¹, 1.6 km/s, 46 ps, 3.0%; branch 3 at q = (1/13, 1/13, 0), ×4, 29 cm⁻¹, 3.4 km/s, 12 ps, 1.8%; branch 3 at q = (1/13, 1/13, 1/7), ×8, 34 cm⁻¹, 3.3 km/s, 6.0 ps, 1.5%; branch 2 at q = (1/13, 0, 0), ×4, 11 cm⁻¹, 2.0 km/s, 21 ps, 1.2%; branch 2 at q = (1/13, 1/13, 0), ×4, 20 cm⁻¹, 2.2 km/s, 20 ps, 1.2%. The modes nearest Γ also stand for the longer waves that the mesh misses, so their shares, and those of the lowest frequencies, depend on the mesh. The four-phonon rates are sampled at random, so the lifetime and share of a mode that is scattered mostly that way can be far off.", "It would be 24% higher without four-phonon scattering, the same with one isotope of each element, and 1% lower by relaxation times, which treat every collision as resisting the flow. Tunnelling between modes gives 12% of it, or 0.14 W/(m K), which is left out of the shares of the heat above. Our own correction for the longest sound waves, which phono3py's mesh samples poorly, gives 9% of the conductivity. In grains of 100 nm, whose walls scatter every phonon, it is 1.01 W/(m K), or 85% as much. That includes 0.14 W/(m K) of tunnelling, which was calculated again with the walls' scattering added to the modes' widths. Of the heat in those grains, tunnelling aside, half is carried below 47 cm⁻¹ and nine tenths below 92, and the lowest three branches carry 60%. With tunnelling, the conductivity within such a grain is 1.12 W/(m K) along a, 1.12 along b and 0.79 along c. Tunnelling isn't calculated again for the mean values without four-phonon scattering and with one isotope of each element, but is held at 0.14 W/(m K).", "By the fitted force constants, the lowest optical mode at Γ is 55 cm⁻¹, moving the atoms mostly perpendicular to c, with 50% of its kinetic energy on Sb, 27% on Eu and 24% on Zn; and the lowest mode of the waves that double the cell, at Z, is 26 cm⁻¹, moving the atoms mostly perpendicular to c, with 65% of its kinetic energy on Eu and 22% on Sb. Under 40 cm⁻¹ the fit can be off by tens of cm⁻¹, and can hide a weak instability. A mode can be low because its atoms are heavy, so these shares needn't show which atom is held most loosely.", "At 600 K its phonons are strongly damped. Heat then also shifts their frequencies, which is left out, and can change the value by a third or more.", "A separate calculation of its harmonic spectrum, by frozen waves, found no imaginary mode at its own wavevectors.", "The remaining notes are on the crystal's structure and ground state.", "Going by its formulas, the lowest mixture of competing phases holds more trivalent Eu than the crystal does. r²SCAN binds that ion too weakly, and so puts the crystal too low against that mixture.", "The magnetic order is undecided, since the lowest states are too close to rank with confidence."]}, "run_times": {"this_property": ["Drawing of randomly displaced supercells: 1 s on 4 vCPUs (AMD EPYC).", "r²SCAN single point, 52 runs (spin-polarised): from 62 s (48 atoms, 18 k-points) to 8.9 min (80 atoms, 48 k-points) on 16 vCPUs (AMD EPYC), summing to 2.0 h.", "phono3py and FourPhonon, phonon Boltzmann transport with three-phonon scattering and randomly sampled four-phonon processes, after a fit of force constants to given forces (8 atoms, 1,183 three-phonon q-points): 5.1 min on 16 vCPUs (AMD EPYC).", "Together these used 34 vCPU-hours."]}}